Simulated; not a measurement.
{"material": "amorphous SiO₂/largely crystalline HfO₂ with an oxide layer of 50% V and 50% Y", "family": "dipole layers between amorphous silica and largely crystalline hafnia", "design": {"dopant": "V", "codopant": "Y", "share": 50}, "added_cations_1e14_per_cm2": {"V": 3.63, "Y": 3.63}, "method": "Learned potentials made this structure. NEP89 quenched the two films, and PET-MAD relaxed them, and then, with every mass set to 25 u, melted the middle of the stack at 5000 K, held it at 3200 K for 4.5 ps, cooled it to 1400 K in 9 ps and then to 100 K, and relaxed it. r²SCAN at 500 eV (PAW, Γ point, dipole correction) then relaxed it for up to 12 steps, towards 0.12 eV/Å. Atoms tagged 0 stayed where the potentials put them, and those tagged 2 moved as one body. The undoped stacks' and crystalline oxides' values were calculated beforehand in the DFT code, with the same PAW files. A threshold shift is the vacuum step of a blank, which is the same stack with a layer of HfO₂, less this stack's.", "check_against_measurements": "This method missed its check: for six elements, differences between mean shifts were 0.32 V off, where 0.25 was allowed and predicting no change gives 0.44. That supports a large change's direction, and not its size. The other quantities are unchecked. No measured shift was compared for V. Measured with Y alone, in other stacks: −0.14 V for 0.1 nm of its oxide, and −0.22 V for 0.7 nm (Zheng et al., IEEE Transactions on Electron Devices, 2022).", "limits": "There is no silicon channel, gate metal or fixed charge, and the layer was put at the interface by hand. The potentials have no explicit long-range electrostatics. PET-MAD's energies favour large dipoles more than r²SCAN's do, so it probably exaggerates differences between layers. The slab's free faces can set its gap. The melt's height is fixed by an assumed volume for each oxide, which the added thickness mostly repeats.", "note": "This is one small glass. Its step scatters from glass to glass by 0.6 to 1.2 V, depending on the layer, so only the mean of many is a prediction. A state's shares are as the DFT code divides it among the atoms, and another division would give other shares.", "zero_of_the_shifts": "The blank only adds HfO₂ to HfO₂, which should shift nothing, yet its vacuum step lies 0.26 ± 0.05 V from that of the stack with no layer, for an unknown cause. So the zero of these shifts is unsure by about that much, and those from the blank were mostly more negative than the measured ones. This layer's mean shift is negative from the blank and positive from the stack with no layer, so the calculation doesn't show which way it moves a threshold.", "threshold_shift_of_all_cells_V": {"mean": -0.261, "standard_error": 0.068, "cells": 127, "mean_from_the_stack_with_no_layer": 0.007}, "r2SCAN": {"vacuum_step_hafnia_less_silica_eV": -0.716, "slab_gap_eV": 2.066, "highest_filled_state_shares": {"O": 0.95, "Si": 0.0, "Hf": 0.04, "V": 0.0, "Y": 0.0}, "lowest_empty_state_shares": {"O": 0.23, "Si": 0.02, "Hf": 0.0, "V": 0.75, "Y": 0.0}, "threshold_shift_V": -0.623, "largest_force_left_eV_per_angstrom": 0.07, "dopants": {"V": {"effective_coordination_number": 3.8, "oxygen_bond_angstrom": 1.721, "share_of_its_oxygens_on_Si": 0.29, "share_of_its_oxygens_on_Hf": 0.47}, "Y": {"effective_coordination_number": 5.72, "oxygen_bond_angstrom": 2.284, "share_of_its_oxygens_on_Si": 0.23, "share_of_its_oxygens_on_Hf": 0.64}}, "Si_O_Si_bridges": 44, "oxygens_on_one_Si": 8, "O_O_bonds": 0}, "structure_from_the_learned_potentials": {"cell_angstrom": [10.5, 10.5, 30.0], "elements": "O Si O O O O Si O O O Si O O O Si O O Si O Si O Si O O O Si O Si Si O Si Si O O O O Si O O O O O Si O O O O O Si Si Si Si O O O O O O O O Si O O Si Si Si O O Si O Si O Hf O O O Hf Hf Hf O O O Hf Hf O O O Hf Hf O O Hf O O O O Hf O O Hf Hf Hf O O O O O O Hf O Hf O O O O O Hf O Hf Hf O Hf O Hf O O O O O O Hf O Hf O O O O O Hf Hf O O O O O V Y O O O O V Y O O O O V O Y O O V Y O O O O", "tags": "101011110110010110111010100010111101110000100001001010100100000101101100222222211122122112121111122112221122211121212121212121212211221212111211111111111111111111111111", "positions_angstrom": [[8.499, 9.488, 16.999], [9.276, 6.598, 8.917], [1.407, 10.206, 10.566], [2.996, 5.014, 5.2], [7.674, 2.348, 11.143], [8.918, 8.225, 12.028], [10.496, 5.018, 12.842], [1.587, 1.381, 12.852], [1.563, 6.036, 6.931], [8.692, 6.232, 10.364], [0.733, 0.725, 11.632], [9.256, 2.443, 7.485], [2.486, 1.594, 8.925], [8.591, 10.388, 10.565], [8.118, 1.306, 7.374], [10.056, 0.081, 12.605], [4.123, 5.596, 12.135], [5.619, 5.34, 8.471], [3.542, 0.704, 11.364], [2.811, 0.329, 9.956], [8.41, 2.781, 13.637], [3.418, 9.474, 7.454], [2.895, 3.67, 13.431], [8.483, 7.932, 8.399], [5.994, 1.817, 13.097], [4.455, 5.193, 5.903], [5.246, 6.572, 5.541], [1.819, 4.564, 6.268], [6.076, 0.276, 12.616], [4.248, 5.209, 7.561], [3.513, 3.012, 14.742], [0.791, 3.454, 10.394], [1.475, 5.722, 12.671], [10.296, 4.265, 11.407], [0.328, 7.123, 8.864], [6.685, 6.714, 11.977], [8.73, 9.79, 12.058], [2.287, 3.941, 10.891], [0.644, 3.569, 8.772], [4.739, 2.2, 7.617], [10.146, 8.079, 6.49], [4.772, 8.794, 6.878], [8.313, 6.752, 11.844], [6.522, 4.073, 7.952], [7.016, 1.912, 6.34], [3.622, 9.763, 9.057], [6.17, 6.789, 7.999], [6.102, 0.254, 10.976], [5.922, 2.996, 6.861], [5.887, 7.631, 6.626], [7.405, 0.984, 10.328], [8.675, 8.676, 6.973], [9.56, 2.142, 16.333], [8.685, 10.321, 7.022], [0.268, 1.951, 10.712], [0.257, 4.085, 6.164], [2.465, 3.141, 6.789], [9.143, 5.917, 12.973], [2.119, 8.528, 7.307], [7.323, 1.287, 8.788], [10.026, 3.853, 7.618], [3.101, 0.407, 6.721], [5.366, 3.873, 5.601], [5.675, 5.458, 11.653], [0.922, 7.451, 7.37], [7.186, 2.846, 12.632], [6.426, 4.252, 12.394], [9.201, 5.213, 8.018], [2.732, 4.768, 12.248], [5.519, 5.27, 10.055], [3.167, 1.871, 7.469], [7.318, 8.254, 6.136], [9.692, 2.437, 23.27], [8.337, 9.44, 24.731], [3.086, 5.936, 24.741], [8.337, 5.936, 24.732], [9.705, 5.935, 23.264], [7.035, 4.184, 24.37], [9.704, 9.438, 23.262], [6.926, 9.287, 20.534], [4.185, 9.51, 21.1], [6.929, 2.43, 20.924], [1.79, 7.686, 24.37], [7.042, 7.687, 24.362], [9.276, 7.446, 18.915], [8.278, 0.7, 22.78], [5.887, 2.438, 24.798], [0.104, 2.523, 19.544], [8.231, 7.803, 20.727], [3.028, 4.179, 22.789], [4.202, 7.578, 19.182], [1.782, 0.688, 24.378], [2.383, 9.483, 13.363], [4.944, 3.752, 14.937], [6.935, 6.126, 20.616], [3.529, 1.366, 14.727], [2.716, 1.078, 16.899], [0.634, 2.437, 24.8], [5.557, 4.184, 22.986], [5.407, 2.42, 19.462], [2.745, 4.176, 20.744], [4.452, 5.937, 23.268], [0.309, 4.184, 22.987], [5.897, 5.942, 24.79], [1.621, 5.975, 20.864], [9.443, 5.934, 21.094], [3.041, 7.689, 22.786], [5.556, 0.691, 22.986], [4.44, 2.438, 23.277], [1.622, 2.299, 20.854], [2.747, 0.559, 20.696], [4.213, 5.862, 21.129], [5.898, 9.435, 24.792], [6.543, 0.81, 19.087], [5.567, 7.688, 22.974], [3.246, 9.605, 17.185], [7.035, 0.689, 24.369], [9.42, 2.459, 21.161], [4.452, 9.438, 23.27], [10.064, 0.393, 17.196], [3.078, 2.44, 24.758], [2.782, 7.706, 20.638], [8.279, 4.178, 22.782], [7.939, 4.214, 20.656], [0.645, 5.94, 24.794], [9.337, 0.935, 19.043], [3.086, 9.44, 24.742], [4.179, 2.486, 21.124], [0.308, 0.691, 22.987], [3.027, 0.7, 22.791], [5.356, 5.89, 19.338], [1.232, 1.28, 18.257], [1.784, 4.184, 24.377], [8.329, 2.438, 24.749], [1.736, 9.403, 20.394], [0.319, 7.687, 22.977], [2.465, 7.086, 16.188], [8.292, 7.689, 22.776], [8.005, 0.622, 20.597], [0.153, 5.847, 19.344], [9.324, 4.153, 19.15], [0.644, 9.434, 24.793], [3.914, 4.319, 19.135], [4.867, 9.982, 13.286], [7.527, 10.167, 13.066], [8.233, 7.853, 17.489], [2.532, 5.104, 17.334], [3.817, 0.913, 18.991], [0.081, 4.16, 14.228], [1.763, 7.162, 18.715], [2.629, 3.205, 16.128], [3.238, 0.268, 13.132], [9.331, 4.523, 16.103], [0.588, 8.968, 17.031], [4.94, 5.425, 17.179], [8.455, 6.715, 16.323], [6.682, 7.663, 18.236], [2.067, 8.254, 17.286], [5.054, 2.532, 17.328], [5.289, 9.511, 19.063], [0.329, 5.426, 17.279], [1.113, 0.68, 15.791], [5.625, 3.957, 16.545], [10.328, 1.928, 14.264], [7.25, 4.034, 16.396], [6.499, 4.143, 19.132], [9.351, 9.465, 21.178], [1.389, 4.138, 19.14]]}, "structure_after_r2SCAN": {"cell_angstrom": [10.5, 10.5, 30.0], "elements": "O Si O O O O Si O O O Si O O O Si O O Si O Si O Si O O O Si O Si Si O Si Si O O O O Si O O O O O Si O O O O O Si Si Si Si O O O O O O O O Si O O Si Si Si O O Si O Si O Hf O O O Hf Hf Hf O O O Hf Hf O O O Hf Hf O O Hf O O O O Hf O O Hf Hf Hf O O O O O O Hf O Hf O O O O O Hf O Hf Hf O Hf O Hf O O O O O O Hf O Hf O O O O O Hf Hf O O O O O V Y O O O O V Y O O O O V O Y O O V Y O O O O", "tags": "101011110110010110111010100010111101110000100001001010100100000101101100222222211122122112121111122112221122211121212121212121212211221212111211111111111111111111111111", "positions_angstrom": [[8.112, 9.465, 16.665], [9.276, 6.598, 8.917], [1.371, 10.219, 10.519], [2.996, 5.014, 5.2], [7.755, 2.317, 11.204], [8.97, 8.22, 12.014], [10.544, 5.082, 12.789], [1.607, 1.32, 12.831], [1.563, 6.036, 6.931], [8.686, 6.238, 10.362], [0.727, 0.729, 11.611], [9.256, 2.443, 7.485], [2.486, 1.594, 8.925], [8.565, 10.352, 10.536], [8.118, 1.306, 7.374], [10.026, 0.121, 12.565], [4.126, 5.655, 12.127], [5.619, 5.34, 8.471], [3.535, 0.678, 11.343], [2.799, 0.325, 9.946], [8.375, 3.066, 13.685], [3.418, 9.474, 7.454], [2.84, 3.616, 13.237], [8.483, 7.932, 8.399], [6.075, 1.805, 13.16], [4.455, 5.193, 5.903], [5.246, 6.572, 5.541], [1.819, 4.564, 6.268], [6.087, 0.281, 12.628], [4.248, 5.209, 7.561], [3.323, 2.941, 14.604], [0.817, 3.494, 10.378], [1.505, 5.802, 12.592], [10.32, 4.329, 11.362], [0.328, 7.123, 8.864], [6.698, 6.718, 11.991], [8.734, 9.781, 12.039], [2.312, 4.04, 10.776], [0.644, 3.569, 8.772], [4.739, 2.2, 7.617], [10.146, 8.079, 6.49], [4.772, 8.794, 6.878], [8.319, 6.768, 11.84], [6.522, 4.073, 7.952], [7.016, 1.912, 6.34], [3.622, 9.763, 9.057], [6.17, 6.789, 7.999], [6.096, 0.316, 10.989], [5.922, 2.996, 6.861], [5.887, 7.631, 6.626], [7.417, 0.992, 10.336], [8.675, 8.676, 6.973], [9.316, 2.087, 16.152], [8.685, 10.321, 7.022], [0.299, 2.003, 10.742], [0.257, 4.085, 6.164], [2.465, 3.141, 6.789], [9.145, 5.925, 12.976], [2.119, 8.528, 7.307], [7.323, 1.287, 8.788], [10.026, 3.853, 7.618], [3.101, 0.407, 6.721], [5.366, 3.873, 5.601], [5.666, 5.488, 11.643], [0.922, 7.451, 7.37], [7.188, 2.885, 12.644], [6.362, 4.233, 12.338], [9.201, 5.213, 8.018], [2.74, 4.82, 12.163], [5.511, 5.295, 10.049], [3.167, 1.871, 7.469], [7.318, 8.254, 6.136], [9.091, 2.4, 22.95], [7.736, 9.404, 24.411], [2.485, 5.9, 24.421], [7.736, 5.9, 24.412], [9.104, 5.899, 22.944], [6.434, 4.147, 24.05], [9.104, 9.401, 22.942], [6.36, 9.237, 20.269], [3.569, 9.458, 20.788], [6.368, 2.406, 20.638], [1.189, 7.65, 24.051], [6.441, 7.65, 24.042], [8.718, 7.392, 18.561], [7.677, 0.664, 22.46], [5.286, 2.402, 24.479], [-0.463, 2.48, 19.211], [7.674, 7.763, 20.402], [2.428, 4.142, 22.47], [3.63, 7.536, 18.851], [1.181, 0.652, 24.058], [2.368, 9.383, 13.294], [4.715, 3.709, 14.887], [6.365, 6.087, 20.242], [3.433, 1.297, 14.646], [2.436, 1.047, 16.79], [0.034, 2.4, 24.48], [4.956, 4.148, 22.666], [4.865, 2.341, 19.228], [2.145, 4.133, 20.423], [3.852, 5.9, 22.948], [-0.292, 4.148, 22.667], [5.296, 5.905, 24.47], [1.019, 5.924, 20.544], [8.855, 5.907, 20.774], [2.44, 7.652, 22.466], [4.955, 0.654, 22.666], [3.839, 2.402, 22.957], [1.028, 2.28, 20.565], [2.116, 0.507, 20.385], [3.617, 5.828, 20.814], [5.297, 9.399, 24.472], [6.027, 0.756, 18.812], [4.966, 7.652, 22.654], [2.873, 9.546, 16.968], [6.434, 0.653, 24.049], [8.846, 2.407, 20.829], [3.851, 9.402, 22.95], [9.724, 0.314, 16.945], [2.477, 2.403, 24.439], [2.2, 7.656, 20.327], [7.678, 4.141, 22.462], [7.375, 4.186, 20.338], [0.044, 5.904, 24.474], [8.852, 0.844, 18.741], [2.485, 9.403, 24.422], [3.585, 2.468, 20.822], [-0.292, 0.654, 22.667], [2.426, 0.664, 22.471], [4.745, 5.849, 19.044], [0.835, 1.177, 18.095], [1.183, 4.147, 24.057], [7.728, 2.402, 24.43], [1.142, 9.336, 20.047], [-0.282, 7.651, 22.657], [2.08, 7.023, 15.907], [7.691, 7.652, 22.457], [7.482, 0.572, 20.284], [-0.431, 5.792, 19.001], [8.758, 4.118, 18.874], [0.044, 9.398, 24.473], [3.314, 4.302, 18.809], [4.868, 9.971, 13.257], [7.522, 10.119, 13.043], [7.719, 7.864, 17.127], [1.93, 5.032, 16.981], [3.328, 0.847, 18.765], [0.143, 4.234, 14.156], [1.23, 7.07, 18.387], [2.21, 3.11, 15.809], [3.214, 0.184, 13.096], [8.804, 4.651, 15.546], [0.221, 8.885, 16.692], [4.53, 5.417, 16.93], [7.899, 6.731, 15.926], [6.167, 7.77, 17.859], [1.686, 8.182, 17.018], [4.495, 2.427, 17.112], [4.756, 9.452, 18.779], [-0.245, 5.374, 16.924], [0.869, 0.606, 15.622], [5.291, 3.907, 16.542], [10.385, 2.028, 14.256], [6.921, 3.911, 16.34], [5.898, 4.073, 18.783], [8.794, 9.416, 20.846], [0.814, 4.089, 18.792]]}, "run_times": ["melt and quench of 2 cells with the learned potential PET-MAD, 64 runs (168 atoms): 2,280 to 5,525 s each on 4 vCPUs (AMD EPYC, Intel Xeon).", "r²SCAN relaxation, 128 runs (168 atoms): 89 to 735 s each on 16 vCPUs (AMD EPYC, Intel Xeon).", "HSE06 single point, 4 runs (168 atoms): 454 to 712 s each on 16 vCPUs (AMD EPYC)."]}